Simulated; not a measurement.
{"formula": "Au2SbP2", "space_group": "C2/m", "property": "relaxed structure and formation energy", "method": {"name": "r²SCAN", "program": "dft", "known_error": "On compounds other than oxides and halides in our tests, it missed measured formation enthalpies by 0.06 eV per atom and volumes by 1.6% on average. Its competing phases and elements may have used one too. Put on one zero, their energies agreed within 0.13 meV per atom in nine of ten, but about one magnetic run in fifty ended in another state."}, "notes": ["A learned potential took the relaxation's first steps, and DFT finished it. No distortion of lower symmetry was looked for, except any that an order of spins or orbitals brings, so the crystal may be unstable against one.", "The values with spin–orbit coupling rest on a further run, with no atom moved. All the others leave it out.", "The hull is built from a list of measured and predicted phases of these elements, in the same method. Most of those were relaxed by a learned potential and then loosely by DFT, which in a few left the potential's cell as it was.", "In our tests the cohesive energies of 22 transition metals missed by 0.4 eV per atom on average, and a compound carries its elements' errors in proportion.", "A label such as Au1 counts that element's sites, in the structure's order.", "The formation energy is relative to fcc Au, rhombohedral Sb and black P (measured enthalpies usually start from red P or else from white P, which lies higher).", "Our list of phases has no other structure of this formula, so none was compared."], "caution": "Some of these results are doubtful; see the notes after them.", "structure": {"cell": {"a": 6.075, "b": 15.285, "c": 4.988, "beta": 111.64}, "sites": [["Au", "4e", 0.25, 0.25, 0], ["Au", "4h", 0, 0.1316, 0.5], ["Sb", "4i", 0.2618, 0, 0.9967], ["P", "8j", 0.1803, 0.3657, 0.6657]], "relaxed_in": "r²SCAN", "before_relaxation": {"source": "a calculated one, made by putting other elements into a structure from the Materials Project or the Crystallography Open Database and relaxing it with the learned potential PET-OMat", "space_group": "C2/m", "cell": {"a": 6.07, "b": 15.501, "c": 5.077, "beta": 113.35}, "sites": [["Au", "4e", 0.25, 0.25, 0], ["Au", "4h", 0, 0.1304, 0.5], ["Sb", "4i", 0.2573, 0, 0.9929], ["P", "8j", 0.1847, 0.3657, 0.6697]]}}, "values": {"formation_energy_eV_per_atom": -0.137, "energy_above_hull_meV_per_atom": 0, "cohesive_energy_eV_per_atom": 3.37, "band_gap_eV": 0.0, "states_at_fermi_level_per_eV_per_atom": 0.019, "unenhanced_sommerfeld_coefficient_mJ_per_K2_per_mol_of_atoms": 0.04, "density_g_per_cm3": 8.91, "volume_Å3_per_atom": 21.53, "magnetic_order": "none", "formation_energy_with_spin_orbit_eV_per_atom": -0.135, "band_gap_with_spin_orbit_eV": 0.0, "states_at_fermi_level_with_spin_orbit_per_eV_per_atom": 0.02, "dimensions_of_bonding": 3, "is_polar": false, "nearest_neighbours_Å": {"P–P": 2.2, "Au–P": 2.36, "Sb–P": 2.6}, "neighbours": {"Au1": "2 P at 2.36 Å (180° apart) and 4 Au (2 at 3.00 and 2 at 3.04 Å)", "Au2": "2 P at 2.38 Å (178° apart), 2 Au at 3.00 Å and 2 Sb at 3.13 Å", "Sb": "2 P at 2.60 Å (105° apart), 2 Sb at 2.88 and 3.19 Å and 2 Au at 3.13 Å", "P": "1 P at 2.20 Å, 2 Au at 2.36 and 2.38 Å and 1 Sb at 2.60 Å"}, "lowest_mixture_of_other_formulas": [{"formula": "Au2P3", "space_group": "C2/m", "share_of_atoms": 0.5, "formation_energy_eV_per_atom": -0.166, "structure_is_from": "the Materials Project"}, {"formula": "AuSb2", "space_group": "Pa-3", "share_of_atoms": 0.3, "formation_energy_eV_per_atom": -0.059, "structure_is_from": "the Materials Project"}, {"formula": "AuP", "space_group": "Imma", "share_of_atoms": 0.2, "formation_energy_eV_per_atom": -0.157, "structure_is_from": "Alexandria"}], "energy_above_that_mixture_meV_per_atom": -4}, "notes_on_the_results": {"notes": ["The states at the Fermi level are averaged over about 0.1 eV. The mesh of k-points doesn't resolve so few, so they and the Sommerfeld coefficient are only rough.", "No lower state came from starting with parallel spins.", "It has no gap, as the valence and conduction bands overlap, by at least 0.15 eV.", "With spin–orbit coupling it has no gap, as the valence and conduction bands overlap by at least 0.18 eV. Without it there is none, as they overlap by at least 0.15 eV. The two overlaps come from different k-points, so a change in them needn't all be the coupling's.", "Its bands, in r²SCAN, touch or overlap only slightly, and that functional can close a real gap."]}, "run_times": {"relaxation_and_ground_state": ["r²SCAN single point, 2 runs (10 atoms): 16 s (48 k-points, spin-polarised) and 19 s (168 k-points, light settings) on 4 vCPUs (AMD EPYC).", "r²SCAN single point, 3 runs (10 atoms): from 10 s (168 k-points, spin-polarised, light settings) to 17 s (432 k-points) on 16 vCPUs (AMD EPYC), summing to 40 s.", "r²SCAN relaxation (10 atoms, 192 k-points, 6 steps): 12 s on 16 vCPUs (AMD EPYC).", "r²SCAN single point with band energies, 3 runs (10 atoms, 240 k-points): from 9 s (bands at 56 k-points) to 21 s (bands at 345 k-points) on 16 vCPUs (AMD EPYC), summing to 41 s.", "r²SCAN single point with density of states (10 atoms, 90 k-points, 720-point k-mesh for the density of states): 14 s on 16 vCPUs (AMD EPYC).", "r²SCAN+SOC single point with density of states (10 atoms, 90 k-points, 720-point k-mesh for the density of states): 37 s on 16 vCPUs (AMD EPYC).", "r²SCAN+SOC single point with band energies (10 atoms, 90 k-points, bands at 13 k-points): 14 s on 16 vCPUs (AMD EPYC).", "Together these used 44 vCPU-minutes."]}}